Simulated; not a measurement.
{"formula": "GeIrSe", "space_group": "P2_1", "property": "point defect", "of": {"defect": "interstitial H"}, "method": {"name": "DD-RSH-CAM supercell at one k-point, with the atoms held where r²SCAN left them after a search in PBEsol, and corrected for its size", "program": "VASP 6.6.1, with our DFT code for the band gap and the permittivities, our DFT code for the step to the valence-band top, and pydefect 0.10.1 for the correction", "known_error": "This sort of defect wasn't checked systematically, but donors' levels deeper than 0.1 eV were 0.4 eV from measured ones on average, and anion vacancies' 0.2 eV. Any check of this hybrid's levels against measurement, here or in the notes, used r²SCAN's step from the supercell's highest filled level to the valence-band top. None was repeated with the hybrid's own step, which is used here. That step is calculated in our DFT code, and is taken to be the same in VASP."}, "notes": ["Charges from +1 to −1 were calculated, in a supercell of 72 atoms whose images lie 11.5 Å apart. There, at one mean-value k-point, away from Γ, VASP relaxed 16 defect structures with PBEsol, and then, with r²SCAN, the best at each charge that the defect held. A relaxation stops, often at its first step in the second functional, once it is predicted to gain under 4 meV more in the first or 8 meV in the second, and that gain is counted. One that runs out of steps may have up to 50 meV left. The size correction (after Kumagai and Oba) uses a static permittivity of 24 to 25 by axis.", "This method has missed carriers that trap themselves on low-spin Co in its oxides, so it may miss one on Ir here, and a level near a band edge may in truth be deeper.", "Only its likeliest places were calculated, so a lower one may have been missed. Only the nearest neighbours are listed, so longer bonds may be left out.", "The remaining notes are on the crystal's structure and ground state.", "With spin–orbit coupling a gap in r²SCAN is usually too narrow, so it needn't be nearer the real one than the gap without."], "caution": "Some of these results are doubtful; see the notes after them.", "values": {"host_band_gap_eV": 1.15, "stable_charges": [1, 0], "transition_levels": [{"charges": "+1/0", "above_valence_band_eV": null, "below_conduction_band_eV": null}]}, "structure": {"cell": {"a": 6.167, "b": 6.13, "c": 6.267, "beta": 113.92}, "sites": [["Ge", "2a", 0.1481, 0, 0.1285], ["Ge", "2a", 0.345, 0.494, 0.4279], ["Ir", "2a", 0.2708, 0.139, 0.5432], ["Ir", "2a", 0.2771, 0.64, 0.0442], ["Se", "2a", 0.1539, 0.7529, 0.6243], ["Se", "2a", 0.3368, 0.2591, 0.9382]], "relaxed_in": "r²SCAN", "starting_structure": "a calculated one from the Alexandria database"}, "ground_state": {"method": "r²SCAN", "program": "our DFT code", "energy_above_hull_meV_per_atom": 43, "magnetic_order": "none"}, "notes_on_the_results": {"notes": ["VASP then ran DD-RSH-CAM on two of the defect's structures and on the perfect cell, with the atoms held. Those are the states that were stable in r²SCAN or might become so, and the hybrid hasn't tested any other charge. The valence-band top is the perfect cell's highest level, moved by DD-RSH-CAM's own step from its k-point to the true top, and the gap of 1.1 eV is DD-RSH-CAM's by our DFT code. These values leave out spin–orbit coupling, which narrows the ground state's gap by 0.14 eV. The step from the perfect cell's highest filled level to the valence-band top is 0.09 eV, by two DD-RSH-CAM runs in our DFT code on r²SCAN's structures: the perfect supercell at its one k-point, and the crystal's own cell on a k-mesh. Having only one k-point shifts that level, usually downwards through the exact exchange, and counting the step from it cancels that error. DD-RSH-CAM's share of exact exchange falls from 100% at short range to 6% at long range, which is the inverse of the crystal's electronic permittivity, and is half way between at 0.3 Å. Where a band edge is made of d levels whose shell isn't full, DD-RSH-CAM's gap can be far too wide: by 1 to 3 eV in the monoxides from MnO to NiO (Liu et al., 2020, J. Phys.: Condens. Matter 32, 015502). In our tests it is 0.7 eV too wide in TiO₂, whose shell is empty, and in LiCoO₂, whose cobalt has no moment, it is 6.5 eV where HSE06 gives 4.2.", "A carrier is widely spread in the hybrid. In so small a cell its exchange with itself and the size correction then make its level too deep, so that isn't settled.", "As the Fermi level rises through the gap, the defect's charge goes from +1 to 0. (+1/0) isn't settled, and came out 0.86 eV above the valence-band top and 0.29 eV below the conduction-band bottom. No negative state was found to be stable in the gap.", "Counting from the valence-band top, the study from r²SCAN's energies, in HSE06's gap of 1.4 eV, has (+1/0) at 1.19 eV. That puts (+1/0) 0.17 eV below HSE06's conduction-band bottom.", "At a charge of +1, it has 1 Ir at 1.64 Å. At a charge of 0, with one unpaired electron and 60% of the atoms' spin on two Ir and one Se, it has 1 Ir at 1.58 Å.", "At a charge of 0 a carrier has a wide orbital, which in so small a cell gains up to 0.10 eV too much by exchange with itself, so it may be bound that much less.", "The remaining notes are on the crystal's structure and ground state.", "The crystal lies 43 meV per atom above another structure of this formula, one built by analogy with a form of IrGeAs, in space group P2_1/c.", "At its size, the gap in r²SCAN is typically 20 to 40% too narrow, by our tests, and can be under half the real one."]}, "run_times": {"this_property": ["Our DFT code, r²SCAN DFPT permittivity and Born charges with their ground state (12 atoms, 5×5×5 k-mesh, further k-points of its own for the field's response): 2.0 min on 16 vCPUs (Intel Xeon).", "Our DFT code, RPA@r²SCAN dielectric matrix at one q-point with its ground state (12 atoms, 4 k-points, 903 empty bands, 150 eV screening cutoff): 26 s on 16 vCPUs (AMD EPYC).", "Our DFT code, DD-RSH-CAM single point (12 atoms, 72 k-points): 3.8 min on 16 vCPUs (Intel Xeon).", "Our DFT code, DD-RSH-CAM's screened stand-in single point with band energies (12 atoms, 72 k-points, bands at 7 k-points): 5.1 min on 16 vCPUs (Intel Xeon).", "Our DFT code, r²SCAN single point (12 atoms, 48 k-points): 11 s on 4 vCPUs (AMD EPYC).", "Our DFT code, HSE06 single point with band energies (12 atoms, 72 k-points, bands at 7 k-points): 3.8 min on 16 vCPUs (AMD EPYC).", "Our DFT code, r²SCAN single point with band energies (12 atoms, 96 k-points, bands at 4 k-points): 20 s on 4 vCPUs (AMD EPYC).", "Our DFT code, r²SCAN DFPT Γ-point phonons, permittivity and Born charges with their ground state (12 atoms, 5×5×5 k-mesh, further k-points of its own for the field's response): 2.1 min on 16 vCPUs (AMD EPYC).", "pydefect, finite-size charge corrections, 17 runs: 2 to 4 s each on 4 vCPUs, summing to 39 s.", "Our DFT code, DD-RSH-CAM single point of the perfect supercell for the step to the valence-band top (72 atoms, 1 k-point): 44 s on 16 vCPUs (Intel Xeon).", "Our DFT code, DD-RSH-CAM single point with band edges for the step to the valence-band top (12 atoms, 100 k-points): 47 s on 16 vCPUs (Intel Xeon).", "Its runs, timed or not, include those on the perfect crystal, and the semilocal search for the defect's structures."]}}